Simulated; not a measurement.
{"formula": "Sr8AsP3Cl4", "space_group": "R-3m", "property": "Bader charges", "method": {"name": "r²SCAN+rVV10, with Bader's analysis of the density", "program": "our DFT code", "known_error": "In our tests on over 100 crystals, our DFT code's and VASP's mean charges of an element differed by 0.01 e in the median, and by about 0.3 e at most, in perchlorates, where our DFT code's match a calculation with all the electrons."}, "notes": ["A Bader charge is not an oxidation state: in a salt it's usually smaller, and in an alloy it also counts how the atoms share the space.", "Our own script averages the atoms' charges, and gives any maximum of the density on a bond between two like atoms of a non-metal or metalloid to those atoms.", "The remaining notes are on the crystal's structure and ground state.", "The gap in r²SCAN+rVV10 is typically 20 to 30% too narrow, by our tests."], "values": {"mean_charges_e": {"Sr": 1.46, "As": -2.0, "P": -2.03, "Cl": -0.9}, "mean_basin_volumes_Å3": {"Sr": 20.4, "As": 43.9, "P": 41.9, "Cl": 35.9}}, "structure": {"cell": {"a": 8.86, "c": 21.034}, "sites": [["Sr", "6c", 0, 0, 0.2595], ["Sr", "18h", 0.165, 0.835, 0.5925], ["As", "3a", 0, 0, 0], ["P", "9e", 0.5, 0, 0], ["Cl", "3b", 0, 0, 0.5], ["Cl", "9d", 0.5, 0, 0.5]], "relaxed_in": "r²SCAN+rVV10", "starting_structure": "a calculated one from the Alexandria database"}, "ground_state": {"method": "r²SCAN+rVV10", "program": "our DFT code", "energy_above_hull_meV_per_atom": 16, "magnetic_order": "none"}, "run_times": {"this_property": ["Our DFT code, r²SCAN+rVV10 single point with Bader charges (16 atoms, 108 k-points): 13 s on 16 vCPUs (Intel Xeon)."]}}